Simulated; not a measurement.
{"formula": "Y2PtSi", "space_group": "Amm2", "property": "plasma frequency and Fermi velocity", "method": {"name": "r²SCAN", "program": "The DFT code and BoltzTraP2 26.3.1", "known_error": "In our tests on 28 metals, its plasma frequencies missed the measured ones by 13% in the median and were mostly too high, most of all in the magnets Fe and FeSn, at 1.7 and 2.6 times the measured."}, "notes": ["BoltzTraP2 interpolated the bands from 375 irreducible k-points. The sums over the Fermi surface are at 300 K, without spin–orbit coupling. The plasma frequency is Drude's, unscreened. All electrons are taken to have one mean free path λ, which isn't calculated. Correlations that make electrons heavier are left out."], "values": {"plasma_frequency_eV": 2.82, "rms_fermi_velocity_1e5_m_per_s": 3.59, "resistivity_times_mean_free_path_1e-16_ohm_m2": 23.5, "lowest_plasma_frequency_eV": 1.52, "highest_plasma_frequency_eV": 3.7, "resistivity_times_mean_free_path_along_best_axis_1e-16_ohm_m2": 14.7, "resistivity_times_mean_free_path_along_worst_axis_1e-16_ohm_m2": 62.2}, "structure": {"cell": {"a": 4.169, "b": 3.984, "c": 10.755}, "sites": [["Y", "2a", 0, 0, 0], ["Y", "2b", 0.5, 0, 0.2805], ["Pt", "2a", 0, 0, 0.7174], ["Si", "2b", 0.5, 0, 0.566]], "relaxed_in": "r²SCAN", "starting_structure": "a calculated one from the Alexandria database"}, "ground_state": {"method": "r²SCAN", "program": "dft", "energy_above_hull_meV_per_atom": 5, "magnetic_order": "none"}, "notes_on_the_results": {"notes": ["The plasma frequency is 3.70 eV along b, 2.80 along a and 1.52 along c, with a root mean square of 2.82. On their own k-mesh, these sums have 0.53 states per eV and atom at the Fermi level.", "The resistivity times λ is 14.7 × 10⁻¹⁶ Ω m² along b, 23.0 along a and 62.2 along c, with a harmonic mean of 23.5."]}, "run_times": {"this_property": ["r²SCAN single point with band energies, 3 runs (4 atoms, 480 k-points): from 17 s (bands at 156 k-points) to 21 s (bands at 375 k-points) on 4 vCPUs (AMD EPYC), summing to 58 s.", "BoltzTraP2, band interpolation and Boltzmann transport, 2 runs (4 atoms, 3 bands): 4 s (156 irreducible k-points) and 4 s (375 irreducible k-points) on 4 vCPUs (AMD EPYC).", "Together these used 4.4 vCPU-minutes."]}}